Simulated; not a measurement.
{"what": "Decomposition of cyclo[C(C(CH3)2)CHCHC(CH2)CHCH] in the gas", "formula": "C10H12", "about": "The first step by which one uncharged molecule falls into two, in the gas, which competes with atomic layer deposition. Routes of several steps, chains of radicals, reactions between molecules and those on surfaces weren't searched, and any of them can be far faster. The molecule is a precursor, a co-reactant or a possible by-product of a cycle that deposits a conductor, and may never have been made. Formulas show which atoms are joined, and no multiple bonds.", "method": {"program": "The DFT code, in Gaussian basis sets, with all electrons and scalar relativity (X2C), but for the values that are marked as in plane waves.", "search": "The learned potential OrbMol-v2 searched each species' shapes, conformers and spins. It also ranked the breaking of every bond outside a ring, and the usual eliminations, in which an atom or group moves through a ring of up to six to another that then leaves. It sought the saddles of up to six with low products. DFT followed the loss of each ligand from a metal, and what the potential found likeliest of the rest. Retro-ene steps, those that break two bonds of a ring, and most within one alkyl group weren't searched.", "structures": "The lowest few forms of each low spin, and the saddles, were relaxed in PBE0-D3(BJ), which also gave the harmonic vibrations. That used x2c-TZVPPall on C and H, and the energies' basis on other atoms.", "energies": "Single points on those structures, each with a search for lower electronic states, in x2c-TZVPPall (quadruple zeta from K on) with added diffuse functions, and with no counterpoise correction. Open shells are unrestricted, and so is a singlet where that lowers it. Each species has the spin that is lowest in ωB97M-V, which is the main method, and a saddle has the molecule's. ωB97M(2) is a double hybrid, which can fail badly for a partly filled d shell.", "CCSD(T)": "On restricted Hartree–Fock orbitals, in x2c-TZVPPall, plus MP2's change on going to x2c-QZVPPall with added diffuse functions. Hf to Hg instead have cc-pwCVTZ-PP and cc-pwCVQZ-PP, with core potentials. The valence is correlated, with any shells just under it. It isn't extrapolated to a complete basis.", "plane_waves": "Four functionals that are used on metals' surfaces are shown for comparison, and enter no rate. They are PAW single points on the same structures and spins, with 10 Å or more between periodic images, and cutoffs centred on 510 or 570 eV. RPBE has no dispersion, and optB88-vdW is close kin to rev-vdW-DF2, so their agreement shows little.", "thermal_terms": "An ideal gas of rigid rotors with unscaled harmonic vibrations, in one conformer. The entropy of modes under about 100 cm⁻¹ is damped by Grimme's formula. All the methods share these terms, and the spin–orbit shift.", "charges_and_bond_orders": "Intrinsic charges come from the DFT code's own form of intrinsic atomic orbitals, and bond orders are Wiberg–Mayer indices in similar orbitals.", "rates": "A channel with a saddle has transition-state theory's rate, with no tunnelling. One without is a rough ceiling, as no path was calculated: the equilibrium constant, times the rate at which its products would rejoin at every collision of hard spheres 5 Å across. That ceiling and kT/h cap every channel. A barrier to rejoining, a change of spin or the need to line up can make the real rate lower by powers of ten. Each is then slowed to 100 Pa of N2 by Lindemann and Hinshelwood's formula, with strong collisions and harmonic states. They're forward rates alone, and an error of 10 kJ/mol changes one 8-fold at 300 °C. The shared entropies' error can be tenfold too, and isn't in the spread."}, "check_against_measurements": "On 36 measured main-group bond enthalpies (nearly all to H, halogens or alkyls, and none of them to Ga or In), ωB97M-V is off by a mean of 10 kJ/mol (3.1%), and passes the marks that were set beforehand. Against 5 measured rates of silanes' and aluminium alkyls' eliminations at high pressure, the rates were off by a mean factor of 18.1 in ωB97M-V, 19.8 in PBE0-D3(BJ) and 86.0 in r²SCAN-D4. As free-energy barriers, in ωB97M-V, 8 differences between them of over 0.2 eV (0.68 on average) were 29% off, and 100% had the right sign. So ωB97M-V missed our pass mark (tenfold, with differences under 50% off and 85% right in sign). No transition metal's rate was checked, nor the slowing at low pressure.", "searched": {"starts_of_the_molecule": 32, "channels_ranked_by_the_learned_potential": 9, "saddles_sought": 0, "saddles_that_it_found": 0}, "doubts": ["A molecule with a ring or a multiple bond often falls apart fastest by a shift of hydrogen, a retro-ene step or its ring's opening, which the total lacks."], "channels": [{"reaction": "cyclo[C(C(CH3)2)CHCHC(CH2)CHCH] → cyclo[C(C(CH2)(CH3))CHCHC(CH2)CHCH] + H", "how": "a covalent bond breaks", "products_less_the_molecule": {"enthalpy_at_298_K_kJ_per_mol": {"ωB97M-V": 275.6, "PBE0-D3(BJ)": 270.3, "r²SCAN-D4": 265.6, "ωB97M(2)": 283.7, "CCSD(T)": 289.1}, "agreement": "They agree on its sign, and span 23 kJ/mol, or 9% of ωB97M-V's.", "the_same_in_plane_waves": {"rev-vdW-DF2": 285.2, "r²SCAN+rVV10": 265.9, "optB88-vdW": 281.2, "RPBE": 265.3}, "PBE0-D3(BJ)_entropy_at_298_K_and_1_bar_J_per_mol_K": 117}, "ceiling_on_the_forward_rate_at_300_°C": {"log10_per_s_in_100_Pa_of_N2": {"ωB97M-V": -8.2, "PBE0-D3(BJ)": -7.7, "r²SCAN-D4": -7.3, "ωB97M(2)": -8.9, "CCSD(T)": -9.4}, "in_ωB97M-V": {"at_high_pressure": {"log10_per_s": -8.2, "Arrhenius_energy_kJ_per_mol": 279, "log10_of_the_prefactor_per_s": 17.3}, "log10_of_the_share_of_10_Pa_of_this_reactant_that_this_step_alone_would_split_at_equilibrium": -7.4}}}], "these_channels_together": {"conditions": "10 Pa of the vapour in 100 Pa of N2. In ωB97M-V at 300 °C the fastest is cyclo[C(C(CH3)2)CHCHC(CH2)CHCH] → cyclo[C(C(CH2)(CH3))CHCHC(CH2)CHCH] + H, which has only a ceiling. It's for single molecules, with no oligomer counted.", "fastest_of_them_at_300_°C": "the same in every method", "log10_of_the_ceiling_on_the_forward_rate_per_s": {"100 °C": {"ωB97M-V": -21.8, "PBE0-D3(BJ)": -21.0, "r²SCAN-D4": -20.4, "ωB97M(2)": -22.9, "CCSD(T)": -23.7}, "200 °C": {"ωB97M-V": -13.6, "PBE0-D3(BJ)": -13.0, "r²SCAN-D4": -12.5, "ωB97M(2)": -14.5, "CCSD(T)": -15.1}, "300 °C": {"ωB97M-V": -8.2, "PBE0-D3(BJ)": -7.7, "r²SCAN-D4": -7.3, "ωB97M(2)": -8.9, "CCSD(T)": -9.4}, "400 °C": {"ωB97M-V": -4.4, "PBE0-D3(BJ)": -4.0, "r²SCAN-D4": -3.6, "ωB97M(2)": -5.0, "CCSD(T)": -5.5}}, "spread_across_methods_in_powers_of_ten": {"100 °C": 3.3, "200 °C": 2.6, "300 °C": 2.1, "400 °C": 1.8}, "°C_at_which_the_ceiling_on_the_forward_rate_reaches_0.01_per_s": {"ωB97M-V": 485, "PBE0-D3(BJ)": 470, "r²SCAN-D4": 455, "ωB97M(2)": 505, "CCSD(T)": 520}, "°C_at_which_cyclo[C(C(CH3)2)CHCHC(CH2)CHCH] → cyclo[C(C(CH2)(CH3))CHCHC(CH2)CHCH] + H_alone_would_split_1%_of_10_Pa_of_its_reactant_at_equilibrium": {"ωB97M-V": 705, "PBE0-D3(BJ)": 690, "r²SCAN-D4": 675, "ωB97M(2)": 735, "CCSD(T)": 750}}, "species": [{"species": "cyclo[C(C(CH3)2)CHCHC(CH2)CHCH]", "spin_in_ωB97M-V": "singlet", "in_PBE0-D3(BJ)": {"bond_lengths_Å": {"C–H": [1.08, 1.09, 1.1], "C–C": [1.34, 1.35, 1.36, 1.45, 1.49]}, "dipole_moment_D": 1.6, "highest_filled_level_eV": -5.47, "orbital_gap_eV": 3.9, "zero_point_energy_kJ_per_mol": 495.4, "entropy_at_298_K_J_per_mol_K": 396, "atoms_Å": "C 0.000 0.000 0.000; H -0.319 0.800 -0.657; H 0.135 -0.982 -0.436; C 0.220 0.219 1.310; C 0.649 -0.833 2.209; H 0.789 -1.826 1.795; C 0.871 -0.613 3.514; H 1.182 -1.446 4.129; C 0.695 0.690 4.131; C 0.918 0.911 5.455; C 1.397 -0.138 6.405; H 2.237 0.246 6.991; H 0.610 -0.386 7.126; H 1.718 -1.061 5.930; C 0.712 2.231 6.124; H 0.123 2.098 7.037; H 1.673 2.651 6.441; H 0.208 2.972 5.511; C 0.262 1.739 3.223; H 0.120 2.739 3.609; C 0.045 1.522 1.917; H -0.273 2.339 1.278"}}, {"species": "cyclo[C(C(CH2)(CH3))CHCHC(CH2)CHCH]", "spin_in_ωB97M-V": "doublet", "in_PBE0-D3(BJ)": {"bond_lengths_Å": {"C–H": [1.08, 1.09], "C–C": [1.34, 1.37, 1.39, 1.41, 1.42, 1.47, 1.5]}, "atoms_Å": "C 0.000 0.000 0.000; H 0.878 0.110 0.623; H -0.122 0.682 -0.831; C -0.943 -0.990 0.260; C -0.802 -1.889 1.346; H 0.067 -1.799 1.988; C -1.739 -2.861 1.595; H -1.586 -3.525 2.436; C -2.874 -3.021 0.783; C -3.853 -4.079 1.055; C -4.781 -4.448 0.163; H -4.850 -4.010 -0.823; H -5.496 -5.225 0.400; C -3.782 -4.774 2.383; H -3.814 -4.059 3.209; H -4.613 -5.469 2.496; H -2.855 -5.343 2.485; C -3.027 -2.121 -0.289; H -3.906 -2.184 -0.916; C -2.103 -1.145 -0.546; H -2.255 -0.462 -1.375"}}, {"species": "H", "spin_in_ωB97M-V": "doublet"}], "relaxed_again_in_plane_waves": {"method": "From the same search, relaxed in rev-vdW-DF2 with the spin held, and with vibrations by finite differences. Its entropy is harmonic, at 1 bar, with softer modes raised to 50 cm⁻¹.", "species": [{"species": "cyclo[C(C(CH3)2)CHCHC(CH2)CHCH]", "in_rev-vdW-DF2": {"spin": "singlet", "entropy_at_298_K_J_per_mol_K": 410, "wavenumbers_cm⁻¹_(imaginary_as_negative)": "63 65 93 112 226 239 354 362 386 396 460 462 489 616 640 671 731 776 800 802 835 906 934 939 951 954 957 959 1045 1096 1112 1187 1196 1280 1321 1346 1359 1367 1410 1421 1432 1435 1438 1447 1544 1558 1599 1633 2914 2919 2954 2955 3054 3054 3056 3068 3069 3106 3108 3144"}}]}, "run_times": ["search over shapes, conformers and spins, with the learned potential OrbMol-v2, 2 runs (21 to 22 atoms): 50 to 57 s each on 4 vCPUs (AMD EPYC).", "rev-vdW-DF2 relaxations and vibrations in plane waves, in the DFT code (22 atoms): 2,109 s on 8 vCPUs (AMD EPYC).", "single points in four functionals in plane waves, in the DFT code, in which at least one calculation stopped for want of memory, 3 runs (21 to 22 atoms): 73 to 86 s each on 8 vCPUs (AMD EPYC).", "single points in four functionals in plane waves, in the DFT code, 3 runs (21 to 22 atoms): 134 to 174 s each on 16 vCPUs (AMD EPYC).", "PBE0-D3(BJ) relaxations and vibrations, in the DFT code, 2 runs (21 to 22 atoms): 87 to 134 s each on 8 vCPUs (AMD EPYC).", "single points in four functionals, with PBE0's charges and bond orders, in the DFT code, 2 runs (21 to 22 atoms): 90 to 110 s each on 8 vCPUs (AMD EPYC).", "survey of the ways to fall apart, with the learned potential OrbMol-v2 (22 atoms): 65 s on 4 vCPUs (Intel Xeon).", "CCSD(T) in a triple-zeta basis, and MP2 in a quadruple-zeta one, in the DFT code (22 atoms): 337 s on 32 vCPUs (AMD EPYC).", "CCSD(T) in a triple-zeta basis, and MP2 in a quadruple-zeta one, in the DFT code (21 atoms): 50 s on one H200.", "PBE0-D3(BJ) relaxations and vibrations, in the DFT code (1 atoms): 3 s on 4 vCPUs (AMD EPYC).", "single points in four functionals, with PBE0's charges and bond orders, in the DFT code (1 atoms): 4 s on 4 vCPUs (AMD EPYC).", "CCSD(T) in a triple-zeta basis, and MP2 in a quadruple-zeta one, in the DFT code (1 atoms): 2 s on 4 vCPUs (AMD EPYC).", "single points in four functionals in plane waves, in the DFT code (1 atoms): 71 s on 8 vCPUs (AMD EPYC)."]}